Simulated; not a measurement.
{"formula": "Ag5Al3", "space_group": "P-1", "property": "optical response and colour of a metal", "method": {"name": "r²SCAN", "program": "dft", "known_error": "In our tests on 21 metals, its reflectance near 633 nm missed the measured one by 4 percentage points in the median, but by 19 to 28 in copper, TiN and AuAl₂, and in an earlier test by 38 in VN."}, "notes": ["The spectrum is that of independent particles, without local fields or spin–orbit coupling. The free electrons' damping isn't calculated, but taken as 0.1 eV. The transitions between bands are smeared by 0.1 eV, and their lifetimes, which would smooth peaks and dips, are left out.", "A reflectance is a flat surface's at normal incidence, and the colour is that of its mirror reflection in daylight. They and ε are means over polarisations. The film is free-standing and has that mean ε, and the sunlight is AM1.5G. The sphere is far smaller than the wavelength, and a value for a range is a mean over photon energy.", "r²SCAN puts the filled d bands of Ag too high, so any transitions from them begin too low, in a true metal by some tenths of an eV.", "The lowest plasmon is taken as the first energy at which ε₁ rises through zero with an ε₂ under 2, or under 5 if that zero is sharp. The strongest peak of energy loss can lie far higher. Over 8 eV ε₁ often grazes zero, so the plasmon can be many eV wide, and another zero could have counted. Its energy hasn't been tested against measurement."], "values": {"unscreened_plasma_energy_of_free_electrons_eV": 6.93, "least_unscreened_plasma_energy_over_polarisations_eV": 6.31, "polarisation_of_plasmon_and_onset": "in the direction in which the crystal conducts best", "lowest_plasmon_eV": 9.81, "interband_onset_eV": null, "reflectance_percent": {"450 nm": 71, "550 nm": 72, "633 nm": 73, "650 nm": 72}, "permittivity_at_633_nm": {"ε1": -17, "ε2": 23}, "interband_ε2": {"0.5 eV": 62, "0.75 eV": 40, "1 eV": 34, "1.25 eV": 30, "1.5 eV": 28, "2 eV": 21, "3 eV": 9.7, "5 eV": 3.6}, "plasmonic_quality_−ε1/ε2_at_633_nm": 0.75, "colour_CIELAB": {"L*": 88, "a*": 0, "b*": 1, "C*": 1}, "sunlight_absorbed_by_an_opaque_piece_percent": 25, "daylight_through_a_10_nm_film_percent": 19, "width_of_hyperbolic_range_eV": 0.0, "absorption_of_a_small_sphere_in_water_um2_per_um3": {"400 to 700 nm": 13, "700 to 1350 nm": 3.5}, "mean_interband_ε2_from_800_to_2500_nm": 36}, "structure": {"cell": {"a": 4.982, "b": 5.027, "c": 5.656, "alpha": 71.13, "beta": 88.77, "gamma": 79.46}, "sites": [["Ag", "1a", 0, 0, 0], ["Ag", "2i", 0.2516, 0.5172, 0.8556], ["Ag", "2i", 0.4881, 0.9824, 0.2616], ["Al", "1b", 0, 0, 0.5], ["Al", "2i", 0.2434, 0.5002, 0.363]], "relaxed_in": "r²SCAN", "starting_structure": "a calculated one from the Alexandria database"}, "ground_state": {"method": "r²SCAN", "program": "dft", "energy_above_hull_meV_per_atom": 22, "magnetic_order": "none"}, "notes_on_the_results": {"notes": ["The free electrons' plasma energy is 6.93 eV (7.4 at 41° from a, 7.1 at 43° from b and 6.3 at 27° from c). The plasmon is given for light polarised in the direction in which the crystal conducts best. With the transitions between bands, the lowest plasmon lies at 9.81 eV, where that polarisation's ε₁ rises through zero and ε₂, with the free electrons' part, is 1.8.", "For light polarised in the direction in which the crystal conducts best, the ε₂ of the transitions between bands is already over 1 at 0.3 eV, the lowest energy that is looked at, so no onset is given. A clear window, in which it stays under 1 just above the plasmon, is looked for only where the plasmon lies under 5 eV.", "At 633 nm, by axis, ε is −24 + 19i at 25° from a, −16 + 21i at 31° from b and −11 + 28i at 16° from c. Depending on the polarisation, the reflectance runs from 67 to 79%, a contrast of 12 points.", "The absorption of a small sphere of it in water has no strong, clear peak between 0.5 and 5 eV, but rises to 141 μm² per μm³ by 5 eV. The sphere's plasmon needs ε₁ near −3.5 and a small ε₂."]}, "run_times": {"this_property": ["r²SCAN single point with independent-particle optics (8 atoms, 486 k-points, 93 bands, k·p interpolation between the k-points): 49 s on 16 vCPUs (Intel Xeon)."]}}